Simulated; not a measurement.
{"what": "Modifying a surface, as before an etch: added O, on bare Ge(100), with buckled dimers (p(2×2))", "coverage": "2 O atoms in the cell, which is 1.6 per nm², or 1/4 for each (1×1) cell of the unreconstructed face", "series": "The coverage changes, through 1, 2, 4, 8, 12, 16 and 24 in the cell.", "method": "Plane-wave PAW DFT in our DFT code, with a smooth cutoff centred on 570 eV, a Γ-centred 3×3 mesh, a dipole correction, and Gaussian smearing of 0.02 eV, extrapolated to zero. Slabs and gases were relaxed in r²SCAN+rVV10. RPBE, rev-vdW-DF2 and HSE06 are single points on the r²SCAN+rVV10 structures and lattice, and of those only rev-vdW-DF2 has dispersion. The cell keeps the untreated lattice, so a modified layer can be strained. Energies have no zero-point, thermal or spin–orbit terms, and none is a barrier. Each slab's energy had a search for lower electronic states, spin-polarised ones included (a lighter one in HSE06). Each gas is the lowest of a few shapes, in each functional's own lowest spin, which needn't be the measured ground state.", "starting_surface": "Ge₅₆H₁₆, over 128.0 Å². The slab was cut from the bulk crystal, with 7 atomic layers and an H-capped back. The lowest 2 layers and their H are held. The p(2×2) buckling stands in for the real face's closely related c(4×2).", "search": "Basin hopping with short anneals, on the learned potentials PET-MAD-XS and PET-MAD-S (1.6), which have no spin, tried 4,531 structures, with the added atoms on the surface, in its bonds and beneath it. The lowest structures with other added elements were also tried here, first on a learned potential. The surface's own atoms could move, but none was added or lost. A structure didn't count if a molecule had come off, if two like added atoms had bonded, if one lay among the held atoms, or if it stood over 6 Å above the starting top. DFT calculated 15 of them and relaxed 12, with PET-MAD-S choosing the optimiser's steps. The lowest in this cell needn't be the real surface's form, nor one that it can reach.", "known_errors": "This kind's check against measurements passed for structures, and missed for energies and levels. In r²SCAN+rVV10, 25 bond lengths of adatoms on metals, Si and Ge were off by a mean 1.3% (0.03 Å), and the commonest site was right in all 30 layers, though for I on Ni(100) the lowest structure was a rebuilt one, and not the measured overlayer. It overbound H, O, Cl and I on metals by a mean 12% of the bond to the free atom (0.41 eV in 14 cases, against a mark of 8%), and by 28% in the four with a halogen. On those 14, rev-vdW-DF2 erred by 12% and RPBE by 5%. They take the lowest calculated coverage, which can be below the measured one. In r²SCAN+rVV10, eight changes of a work function, ionisation energy or electron affinity were off by a mean 38% (0.51 eV, against a mark of 25%), and 11 of 12 measured signs were right. The largest error was 87% (2.6 eV), for O on diamond, where the search found a rebuilt layer that the real surface needn't have. No binding energy was checked on a semiconductor. Against nine measured enthalpies of reactions among main-group gases, the bare electronic energies were off by a mean 2% (0.16 eV) in r²SCAN+rVV10, 8% in RPBE, 5% in rev-vdW-DF2 and 2% in HSE06. Against four of tungsten's fluorides, which also lack spin–orbit coupling, r²SCAN+rVV10 overbound by a mean 7% (0.9 eV). Removal energies haven't been checked against measurements, and aren't etch rates. They can jump by several eV between coverages, with how well the hole heals. Of about 1,600 whose remaining atoms another calculation also reached, a fifth were over 10% lower with the rest in its lowest known form. RPBE's removal energies can be far below the others'. In one test each on Si, TiN and HfO₂, relaxing the slabs in RPBE at its own volume raised them by 1, 5 and 19% (up to 0.65 eV), which closed under a fifth of that difference. A second search, twice as hard and from another seed, ended over 0.05 eV a cell above or below the first in 3 of 78 plain overlayers, and in 33 of 76 rebuilt layers. Those 33 differed by a median 3% of the mean reaction energy (0.04 eV), and four by over 10%. On the same structures and one k-point, VASP differed from our DFT code by a mean 0.7% in both 173 reaction energies (0.01 eV) and 100 removal energies (0.03 eV). Lower structures can still have been missed. A rebuilt layer's shift of levels depends on the structure that its search ended in, which all the methods share. In 76 such layers a second search moved it by a mean 22% (0.24 eV) in r²SCAN+rVV10, and by up to 2 eV, with a change of sign. It moved 78 plain overlayers' shifts by a mean 4%, and seven of those by 0.05 to 0.5 eV.", "lowest_structure_in_r²SCAN+rVV10": "Back bonds broken in the cell: 2. Added atoms that lie beneath a neighbour: 1.", "reaction_energies_eV (negative is downhill)": [{"reaction": "1/2 O₂(g) → O(surface)", "mean_from_the_starting_surface": {"r²SCAN+rVV10": -2.58, "RPBE": -2.02, "rev-vdW-DF2": -2.44, "HSE06": -2.36}, "methods_on_its_sign": "they agree", "mean_from_1_to_2_in_the_cell": {"r²SCAN+rVV10": -2.67, "RPBE": -1.97, "rev-vdW-DF2": -2.43, "HSE06": -2.45}}, {"reaction": "O(g) → O(surface)", "mean_from_the_starting_surface": {"r²SCAN+rVV10": -5.42, "RPBE": -4.91, "rev-vdW-DF2": -5.52, "HSE06": -5.07}, "methods_on_its_sign": "they agree"}, {"reaction": "H₂O(g) → O(surface) + H₂(g)", "mean_from_the_starting_surface": {"r²SCAN+rVV10": -0.1, "RPBE": 0.35, "rev-vdW-DF2": -0.02, "HSE06": 0.26}, "methods_on_its_sign": "they disagree"}], "taking_off_an_atom": {"about": "The energy to take one atom of the surface into the gas, alone or with ligands from within 5 Å. PET-MAD-S ranked up to 12 unlike atoms that have enough within that reach, mostly with only their own and the nearest others, and DFT relaxed what the easiest of those left behind. That had no further search, so each value is an upper bound on its reaction's energy in this cell. A lone atom was taken from a modified site. Bonds and moves are net changes, since a like atom can drop into the hole. Only these products were tried.", "from_this_surface": [{"leaves_as": "Ge(g)", "its_unpaired_electrons_in_r²SCAN+rVV10": 2, "energy_eV": {"r²SCAN+rVV10": 5.21, "RPBE": 4.16, "rev-vdW-DF2": 4.64, "HSE06": 4.97}, "methods_on_the_sign": "they agree", "bonds_cut": {"Ge–Ge": 2, "Ge–O": 2}, "net_bonds_gained_by_the_rest": {"Ge–O": 2}, "atoms_tried": 2, "largest_move_of_the_rest_Å": 1.43}, {"leaves_as": "GeO(g)", "its_unpaired_electrons_in_r²SCAN+rVV10": 0, "energy_eV": {"r²SCAN+rVV10": 3.66, "RPBE": 2.15, "rev-vdW-DF2": 2.79, "HSE06": 3.44}, "methods_on_the_sign": "they agree", "bonds_cut": {"Ge–Ge": 3, "Ge–O": 3}, "net_bonds_gained_by_the_rest": {"Ge–Ge": 2}, "its_ligands": "It had none of its 1 ligand, and took 1 from other atoms.", "atoms_tried": 12, "largest_move_of_the_rest_Å": 1.14, "with_the_rest_in_its_lowest_known_form": {"about": "Another calculation reached a lower structure of the remaining atoms, by taking Ge off the surface with added O (1 in the cell). Getting there from this one may take several hops, which weren't calculated.", "energy_eV": {"r²SCAN+rVV10": 2.88, "RPBE": 1.34, "rev-vdW-DF2": 2.03, "HSE06": 2.55}}}], "from_the_starting_surface": [{"leaves_as": "Ge(g)", "its_unpaired_electrons_in_r²SCAN+rVV10": 2, "energy_eV": {"r²SCAN+rVV10": 5.17, "RPBE": 4.04, "rev-vdW-DF2": 4.58, "HSE06": 4.93}, "methods_on_the_sign": "they agree", "bonds_cut": {"Ge–Ge": 3}, "atoms_tried": 4, "largest_move_of_the_rest_Å": 0.74}]}, "the_modified_layer": {"about": "All in r²SCAN+rVV10, as means over each group. For the surface's own atoms, two numbers are the values before and after the modification. Bonds are judged by distance. A back bond joins two of the starting surface's atoms, other than H and terminal groups, and counts as broken once it's 25% longer or another atom has gone into it. ICOHP (more negative for a stronger covalent bond, and not a bond energy) and the bond order ICOBI come from our DFT code's own, still provisional projection, and compare only between bonds of the same elements. Bader's charges are left out where their basins are in doubt. Löwdin's depend on the projection, and show only trends.", "added_atoms": [{"atoms": "1 O, bonded to 3 Ge, with at least one of those over 0.6 Å above it", "height_over_those_Å": -0.45, "Bader_charge_e": -1.31, "Löwdin_charge_e": -0.69, "O–Ge": {"length_Å": 1.908, "range_Å": [1.86, 1.97], "ICOHP_eV": -5.05, "ICOBI": 0.57}}, {"atoms": "1 O, bonded to 2 Ge", "height_over_those_Å": 0.96, "Bader_charge_e": -1.24, "Löwdin_charge_e": -0.73, "O–Ge": {"length_Å": 1.807, "ICOHP_eV": -6.86, "ICOBI": 0.77}}], "lowest_and_highest_added_atom_over_the_starting_top_Å": [-2.18, -0.0], "mean_distance_to_the_nearest_like_added_atom_Å": {"O": 2.49}, "the_surface's_atoms": [{"atoms": "1 Ge, bonded to 1 O of the added atoms", "rise_Å": -0.06, "Bader_charge_e": [-0.04, 0.48], "change_of_Löwdin_charge_e": 0.37, "back_bonds_an_atom": {"before": 4.0, "kept": 3.0, "broken": 1.0}, "kept_back_bonds": {"to": "Ge", "length_Å": [2.455, 2.449], "ICOHP_eV": [-5.0, -5.1], "ICOBI": [0.834, 0.831]}}, {"atoms": "2 Ge, bonded to 2 O of the added atoms", "rise_Å": 0.25, "Bader_charge_e": [-0.01, 1.0], "change_of_Löwdin_charge_e": 0.68, "back_bonds_an_atom": {"before": 3.5, "kept": 2.0, "broken": 1.5}, "kept_back_bonds": {"to": "Ge", "length_Å": [2.495, 2.501], "ICOHP_eV": [-4.93, -4.9], "ICOBI": [0.894, 0.831]}}], "broken_back_bonds_in_the_cell": 2}, "levels_eV": {"about": "The edges are the highest filled and lowest empty levels on the mesh, from the vacuum over the top face. The whole slab's are often states of its untreated back, so the upper half's take only levels with a third or more of their weight above about the starting slab's middle, and can jump by 1 eV or more as a level crosses that share. They are a thin slab's, which may be surface states, and aren't the bulk's ionisation energy or electron affinity.", "edges": {"r²SCAN+rVV10": {"before": {"whole_slab": [-4.97, -4.65], "upper_half": [-4.97, -4.65]}, "after": {"whole_slab": [-5.22, -4.58], "upper_half": [-5.22, -4.58]}}, "HSE06": {"before": {"whole_slab": [-5.07, -4.41], "upper_half": [-5.07, -4.41]}, "after": {"whole_slab": [-5.34, -4.35], "upper_half": [-5.34, -4.35]}}}, "rise_of_the_vacuum_level_over_the_held_atoms'_potential": {"r²SCAN+rVV10": 0.22, "RPBE": 0.21, "rev-vdW-DF2": 0.21, "HSE06": 0.24}}, "other_structures": {"others_that_r²SCAN+rVV10_relaxed_to_within_0.01_to_0.2_eV_a_cell": 2}, "structure": {"about": "Relaxed in r²SCAN+rVV10, in Cartesian Å, and without its 40 deepest atoms.", "cell": [[11.313, 0.0, 0.0], [0.0, 11.313, 0.0], [0.0, 0.0, 29.0]], "added": ["O 10.37 10.81 11.67", "O 10.99 9.77 9.49"], "others": ["Ge 2.42 8.89 11.77", "Ge 8.01 3.27 11.71", "Ge 8.77 7.81 11.68", "Ge 3.17 2.36 11.67", "Ge 0.70 10.62 10.95", "Ge 4.88 0.71 10.85", "Ge 6.26 4.89 10.84", "Ge 10.58 6.38 10.76", "Ge 9.38 9.89 10.47", "Ge 1.51 7.16 10.16", "Ge 4.13 4.04 10.08", "Ge 4.05 9.87 10.08", "Ge 7.00 1.63 10.07", "Ge 9.71 4.21 10.07", "Ge 7.12 7.00 10.01", "Ge 1.55 1.41 10.00", "Ge 8.32 0.04 8.76", "Ge 11.28 2.82 8.74", "Ge 2.81 5.62 8.73", "Ge 5.61 8.48 8.73", "Ge 5.63 2.88 8.46", "Ge 8.47 5.65 8.45", "Ge 2.85 0.04 8.45", "Ge 0.29 8.39 8.41", "Ge 9.90 1.35 7.31", "Ge 4.25 7.02 7.27", "Ge 1.36 4.25 7.27", "Ge 6.99 9.91 7.26", "Ge 9.88 7.15 7.15", "Ge 4.23 1.46 7.07", "Ge 7.10 4.22 7.06", "Ge 1.54 9.90 7.00"]}, "run_times": ["r²SCAN+rVV10 relaxation of the starting surface in our DFT code, with other functionals' single points (72 atoms): 644 s on 16 vCPUs (AMD EPYC).", "r²SCAN+rVV10 relaxations of a gas in our DFT code, with other functionals' single points, 6 runs (1 to 3 atoms): 29 to 800 s each on 8 vCPUs (AMD EPYC).", "relaxations with the treatment undone, on the learned potential PET-MAD-S (1.6): 29 s on 16 vCPUs (AMD EPYC).", "r²SCAN+rVV10 relaxations of the surfaces that products leave behind, in our DFT code, with other functionals' single points (71 atoms): 2,861 s on 16 vCPUs (AMD EPYC).", "HSE06 single points in our DFT code, from r²SCAN+rVV10's states, 2 runs (71 to 74 atoms): 109 to 132 s each on one H200.", "basin hopping on the learned potentials PET-MAD-XS and PET-MAD-S (1.6), 2 runs (74 atoms): 526 to 933 s each on 16 vCPUs (AMD EPYC).", "r²SCAN+rVV10 relaxations of a coverage's candidates in our DFT code, with other functionals' single points (74 atoms): 3,083 s on 16 vCPUs (AMD EPYC).", "relaxations with a learned potential, and not DFT (74 atoms): 1 s on one shared H100.", "r²SCAN+rVV10 relaxations of the surfaces that products leave behind, in our DFT code, with other functionals' single points (72 atoms): 2,450 s on 32 vCPUs (AMD EPYC)."]}